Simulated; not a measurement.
{"formula": "RbEu(SeO4)2", "space_group": "C2/m", "property": "band gap", "method": {"name": "HSE06, without phonons or spin–orbit coupling", "program": "dft", "known_error": "We have no test on trivalent europium, whose empty 4f level may set the gap, and in our tests on three chalcogenides of divalent europium, whose gaps start from 4f levels, HSE06 was 1 to 1.5 eV narrower than the measured gap."}, "notes": ["HSE06 with spin–orbit coupling isn't set up here for magnets.", "Spin–orbit coupling, which is left out, splits a partly filled f shell, and may change this gap markedly.", "Coordinates of k are in the reciprocal axes of the conventional cell.", "The remaining notes are on the crystal's structure and ground state.", "r²SCAN puts Eu's filled 4f levels too high, which narrows the gap of a compound of divalent Eu or closes it, and its volume can be 5% too small. It also binds trivalent Eu too weakly, by about 0.6 eV for each Eu atom beyond its usual error, in our test against measurement.", "r²SCAN can choose the wrong magnetic order, or give one to a crystal that really has none."], "caution": "The crystal's structure or ground state is in some doubt; see the notes after the results.", "structure": {"cell": {"a": 8.916, "b": 5.832, "c": 8.615, "beta": 93.6}, "sites": [["Rb", "2a", 0, 0, 0], ["Eu", "2c", 0, 0, 0.5], ["Se", "4i", 0.3785, 0, 0.7194], ["O", "4i", 0.2498, 0, 0.5729], ["O", "4i", 0.3116, 0, 0.8893], ["O", "8j", 0.0165, 0.2695, 0.3025]], "relaxed_in": "r²SCAN", "starting_structure": "a guess, made by putting other elements into another crystal's structure, and relaxing or resizing it with learned potentials"}, "values": {"band_gap_eV": 3.47, "gap_type": "direct", "valence_top_at": "zone-boundary point k = (0, 0, 0.5)", "conduction_bottom_at": "zone-boundary point k = (0, 0, 0.5)", "least_direct_gap_eV": 3.47, "band_gap_with_spin_orbit_eV": null}, "ground_state": {"method": "r²SCAN", "program": "dft", "energy_above_hull_meV_per_atom": 0, "band_gap_eV": 0.7, "magnetic_order": "ferromagnetic", "kind_of_order_is_decided_in_this_method": false}, "notes_on_the_results": {"notes": ["Both edges belong to the majority spin.", "The valence bands are as high at the zone-boundary point k = (1, 0, 0), to within 0.01 eV.", "The remaining notes are on the crystal's structure and ground state.", "Its Eu has a moment of about 6 μB, which marks it as trivalent, or nearly so. The real trivalent ion has no moment in its ground state, since its orbital moment, which is left out here, cancels its spin. r²SCAN also puts its one empty majority-spin 4f level at or just above the Fermi level, which closes any real gap or makes it far too narrow.", "The magnetic order is undecided, since the lowest states are too close to rank with confidence."]}, "run_times": {"this_property": ["HSE06 single point with band energies (12 atoms, 36 k-points, bands at 4 k-points, spin-polarised): 34 s on 16 vCPUs (AMD EPYC)."]}}